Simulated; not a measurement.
{"formula": "Mg3Fe2O5", "space_group": "P-1", "property": "effective masses", "method": {"name": "r²SCAN+U without spin–orbit coupling or phonons, as the bare bands' conductivity masses, averaged over each edge's carriers at 300 K", "program": "The DFT code and BoltzTraP2 26.3.1"}, "notes": ["A carrier's mass is the harmonic mean over directions.", "The distance to the next band is the least at one k-point, among the states within 0.1 eV of the edge.", "The moments are held in their order, which a real crystal may have lost at 300 K. Another order, even of nearly the same energy, can halve or double a heavy mass.", "Values are capped at 50 mₑ. A heavier mass is only rough, and the interpolation's noise can make it far too light.", "These masses can depend strongly on the U, and with the same U two codes differed by a quarter in one of our tests. Real carriers in such a crystal may hop as small polarons, which are left out.", "The remaining notes are on the crystal's structure and ground state.", "The crystal's structure is within 0.1 Å of space group C2/m.", "In our tests on oxides, the gap in r²SCAN with a U missed measured ones by 0.5 eV on average, and was about as often too wide as too narrow.", "r²SCAN+U can choose the wrong magnetic order, or give one to a crystal that really has none.", "With a U, an order of the d orbitals can distort a crystal far more than it really does."], "caution": "Some of these results are doubtful; see the notes after them.", "structure": {"cell": {"a": 4.206, "b": 5.21, "c": 5.233, "alpha": 81.6, "beta": 66.64, "gamma": 66.86}, "sites": [["Mg", "1a", 0, 0, 0], ["Mg", "2i", 0.3992, 0.8032, 0.3953], ["Fe", "2i", 0.1959, 0.4025, 0.2044], ["O", "1d", 0.5, 0, 0], ["O", "2i", 0.1038, 0.186, 0.6112], ["O", "2i", 0.3055, 0.6031, 0.7871]], "relaxed_in": "r²SCAN+U (U = 2.5 eV on Fe)", "starting_structure": "a calculated one from the Materials Project"}, "values": {"electron_mass_mₑ": 0.41, "electron_masses_by_direction_mₑ": {"at 14° from [01−1]": 0.38, "at 28° from [1−1−1]": 0.4, "at 13° from [110]": 0.44}, "electron_density_of_states_mass_mₑ": 0.39, "effective_density_of_conduction_states_at_300_K_per_cm3": 6e+18, "distance_to_the_next_conduction_band_of_its_spin_eV": 0.26, "hole_mass_mₑ": 13, "hole_masses_by_direction_mₑ": {"along [10−1]": 4.8, "at 13° from [111]": "over 50", "at 18° from [1−10]": "over 50"}, "hole_density_of_states_mass_mₑ": 16, "effective_density_of_valence_states_at_300_K_per_cm3": 1.6e+21, "distance_to_the_next_valence_band_of_its_spin_eV": 0.33}, "ground_state": {"method": "r²SCAN+U", "program": "dft", "energy_above_hull_meV_per_atom": 16, "magnetic_order": "antiferromagnetic"}, "notes_on_the_results": {"notes": ["Holes: 4.76 mₑ along [10−1], 75 at 13° from [111] and 150 at 18° from [1−10], with a harmonic mean of 13.1. Their density-of-states mass, with all bands and valleys, is 16.0 mₑ. At the edge's own wavevector, the next band of its spin lies 0.45 eV lower. Among the states within 0.1 eV of the edge, that vertical distance falls to about 0.33 eV.", "The magnetic cell is twice as large as the crystal's primitive cell. That folds the bands, so the next band can be the same one, brought from another wavevector.", "The remaining notes are on the crystal's structure and ground state.", "The crystal's relaxation began in space group C2/m with 10 atoms in the primitive cell, and didn't keep that symmetry.", "Learned potentials relaxed some other structures of this formula and put them higher, and DFT didn't calculate them, so one may still be lower.", "The lowest calculated mixture of competing phases rests on the fitted energy of Fe, with which that metal's compounds are usually off by 0.1 eV for each of its atoms, and seldom by over 0.3. Alloys and other metal-rich compounds of Fe are left out in r²SCAN+U, and one of them might lower the mixture."], "on_the_method": {"known_error": "We have no test on magnets or on bands as narrow as its holes', whose masses depend strongly on the functional and the U, and whose real carriers often hop as small polarons."}}, "run_times": {"this_property": ["r²SCAN+U single point with band energies, 6 runs (20 atoms, 320 k-points, spin-polarised): from 19 s (bands at 1 k-point) to 51 s (bands at 320 k-points) on 16 vCPUs (AMD EPYC), summing to 4.0 min.", "BoltzTraP2, band interpolation and Boltzmann transport (20 atoms, 10 bands, 618 irreducible k-points): 16 s on 4 vCPUs (Intel Xeon).", "Together these used 65 vCPU-minutes."]}}